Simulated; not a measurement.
{"material": "amorphous SiO₂/largely crystalline HfO₂ with an oxide layer of 75% Al and 25% Pb", "family": "dipole layers between amorphous silica and largely crystalline hafnia", "design": {"dopant": "Pb", "codopant": "Al", "share": 75}, "added_cations_1e14_per_cm2": {"Al": 5.44, "Pb": 1.81}, "method": "Learned potentials made this structure. NEP89 quenched the two films, and PET-MAD relaxed them, and then, with every mass set to 25 u, melted the middle of the stack at 5000 K, held it at 3200 K for 4.5 ps, cooled it to 1400 K in 9 ps and then to 100 K, and relaxed it. r²SCAN at 500 eV (PAW, Γ point, dipole correction) then relaxed it for up to 12 steps, towards 0.12 eV/Å. Atoms tagged 0 stayed where the potentials put them, and those tagged 2 moved as one body. The undoped stacks' and crystalline oxides' values were calculated beforehand in the DFT code, with the same PAW files. A threshold shift is the vacuum step of a blank, which is the same stack with a layer of HfO₂, less this stack's.", "check_against_measurements": "This method missed its check: for six elements, differences between mean shifts were 0.32 V off, where 0.25 was allowed and predicting no change gives 0.44. That supports a large change's direction, and not its size. The other quantities are unchecked. Measured with Al alone, in other stacks: +40 mV for each 10¹⁴/cm² (Suarez-Segovia et al., IEEE Electron Device Letters), and +0.12 V for 0.56 nm of its oxide (Zheng et al., IEEE Transactions on Electron Devices, 2022). No measured shift was compared for Pb.", "limits": "There is no silicon channel, gate metal or fixed charge, and the layer was put at the interface by hand. The potentials have no explicit long-range electrostatics. PET-MAD's energies favour large dipoles more than r²SCAN's do, so it probably exaggerates differences between layers. The slab's free faces can set its gap. The melt's height is fixed by an assumed volume for each oxide, which the added thickness mostly repeats.", "note": "This is one small glass. Its step scatters from glass to glass by 0.6 to 1.2 V, depending on the layer, so only the mean of many is a prediction. A state's shares are as the DFT code divides it among the atoms, and another division would give other shares.", "zero_of_the_shifts": "The blank only adds HfO₂ to HfO₂, which should shift nothing, yet its vacuum step lies 0.26 ± 0.05 V from that of the stack with no layer, for an unknown cause. So the zero of these shifts is unsure by about that much, and those from the blank were mostly more negative than the measured ones. This layer's mean shift is negative from the blank and positive from the stack with no layer, so the calculation doesn't show which way it moves a threshold.", "threshold_shift_of_all_cells_V": {"mean": -0.208, "standard_error": 0.081, "cells": 128, "mean_from_the_stack_with_no_layer": 0.057}, "r2SCAN": {"vacuum_step_hafnia_less_silica_eV": -1.463, "slab_gap_eV": 3.44, "highest_filled_state_shares": {"O": 0.95, "Si": 0.02, "Hf": 0.02, "Al": 0.01, "Pb": 0.0}, "lowest_empty_state_shares": {"O": 0.32, "Si": 0.01, "Hf": 0.01, "Al": 0.01, "Pb": 0.65}, "threshold_shift_V": 0.512, "largest_force_left_eV_per_angstrom": 0.065, "dopants": {"Al": {"effective_coordination_number": 4.12, "oxygen_bond_angstrom": 1.806, "share_of_its_oxygens_on_Si": 0.45, "share_of_its_oxygens_on_Hf": 0.64}, "Pb": {"effective_coordination_number": 3.01, "oxygen_bond_angstrom": 2.335, "share_of_its_oxygens_on_Si": 0.43, "share_of_its_oxygens_on_Hf": 0.86}}, "Si_O_Si_bridges": 40, "oxygens_on_one_Si": 16, "O_O_bonds": 0}, "structure_from_the_learned_potentials": {"cell_angstrom": [10.5, 10.5, 29.0], "elements": "O O O O Si O O Si O O O Si O O Si O O Si O O O O O O O O O O Si O Si O Si O O Si O Si O O O O Si O Si O O Si O O Si Si Si O O Si O O O O O Si Si O Si Si O Si Si Si O O O O O O O O O O Hf Hf Hf Hf Hf O Hf O O Hf Hf O O O O O O O O Hf O O O Hf Hf O Hf O O Hf Hf O Hf O O Hf O O O O O O Hf O O Hf Hf Hf O O Hf Hf Hf O Hf O O O O O O O O O O O O Al O Al O Pb O Al Al O O O O Al Pb Al O", "tags": "0100001010110000100011001011011001110111011010101010100011111110001101102121212122212111221212222211221212211112222121111221121121112222111112211111111111111111111", "positions_angstrom": [[1.927, 1.31, 7.866], [2.546, 7.603, 19.145], [3.949, 4.829, 6.095], [0.362, 1.265, 5.745], [1.901, 1.433, 6.233], [4.692, 8.739, 5.611], [8.216, 5.698, 12.463], [2.369, 4.428, 6.225], [2.704, 8.206, 15.672], [0.579, 6.617, 7.668], [10.329, 5.773, 14.163], [7.331, 6.248, 11.194], [9.398, 4.539, 7.446], [5.057, 4.369, 8.295], [8.849, 8.543, 6.29], [2.846, 0.21, 5.718], [10.249, 9.712, 12.438], [0.757, 1.27, 8.982], [10.086, 7.746, 5.569], [2.122, 8.178, 6.09], [6.267, 9.603, 14.173], [0.034, 8.746, 15.446], [7.41, 8.107, 5.658], [7.438, 3.297, 8.671], [5.701, 2.619, 10.29], [5.612, 6.641, 6.904], [4.755, 8.051, 9.852], [6.358, 7.407, 11.75], [5.364, 5.053, 6.864], [0.232, 3.89, 12.266], [3.312, 3.05, 12.019], [6.166, 9.104, 7.729], [8.04, 3.655, 7.194], [2.272, 2.576, 13.225], [2.466, 4.035, 11.027], [9.052, 8.117, 9.458], [9.86, 1.13, 8.178], [10.309, 9.547, 10.827], [3.632, 1.643, 11.275], [0.604, 2.551, 9.945], [2.357, 2.89, 5.671], [8.76, 9.583, 10.19], [7.162, 5.167, 16.465], [6.804, 4.389, 6.383], [0.866, 3.914, 10.769], [1.598, 4.3, 7.68], [3.823, 6.627, 11.813], [5.981, 8.136, 6.421], [5.91, 0.785, 12.173], [1.528, 5.65, 5.47], [5.134, 1.22, 10.806], [9.491, 1.085, 6.59], [6.143, 3.882, 9.44], [8.904, 10.156, 6.139], [3.611, 9.394, 7.917], [0.962, 7.053, 6.151], [4.479, 3.94, 12.68], [0.059, 8.058, 10.16], [8.211, 6.858, 9.987], [0.835, 0.069, 10.09], [6.501, 5.045, 10.504], [5.155, 10.296, 13.268], [4.794, 7.832, 11.467], [8.875, 8.168, 7.864], [4.966, 9.235, 8.808], [0.256, 5.11, 8.184], [4.422, 9.183, 12.307], [8.822, 6.251, 13.885], [3.306, 9.262, 6.317], [1.543, 9.263, 15.896], [5.187, 0.111, 9.649], [8.444, 2.309, 6.37], [2.468, 6.478, 23.468], [9.348, 0.461, 14.689], [2.464, 1.229, 23.471], [3.586, 5.556, 17.562], [5.966, 8.919, 23.527], [0.902, 4.99, 17.822], [4.213, 1.269, 21.517], [5.362, 7.998, 16.308], [9.467, 5.107, 21.996], [4.216, 2.522, 23.101], [0.717, 7.771, 23.098], [7.753, 3.995, 19.087], [7.715, 7.772, 23.098], [7.639, 3.69, 17.029], [0.748, 6.223, 19.292], [9.585, 0.045, 19.932], [7.715, 1.271, 21.516], [0.716, 2.521, 23.099], [0.433, 1.468, 19.277], [2.467, 8.919, 23.53], [2.883, 5.503, 14.359], [0.718, 3.993, 21.71], [0.712, 1.27, 21.515], [2.467, 3.67, 23.528], [9.465, 6.476, 23.469], [7.713, 6.521, 21.514], [4.233, 2.497, 17.766], [5.974, 9.264, 17.748], [5.964, 6.478, 23.468], [9.466, 3.667, 23.522], [1.223, 9.407, 17.512], [2.469, 10.357, 22.002], [9.366, 9.057, 17.357], [5.966, 1.229, 23.471], [5.966, 5.108, 21.998], [5.875, 0.05, 19.89], [9.268, 5.374, 19.882], [7.729, 7.111, 19.469], [4.153, 1.26, 19.335], [7.716, 9.244, 21.711], [5.966, 10.358, 22.001], [9.467, 8.916, 23.522], [5.967, 3.669, 23.525], [7.728, 0.875, 19.28], [4.214, 6.519, 21.512], [2.36, 0.022, 19.846], [9.812, 7.605, 18.719], [2.511, 3.098, 15.645], [6.139, 5.291, 19.859], [4.216, 3.992, 21.711], [4.216, 7.77, 23.098], [10.372, 2.817, 14.854], [1.576, 0.36, 15.354], [7.717, 2.522, 23.099], [4.016, 6.555, 15.807], [2.372, 3.581, 17.661], [4.216, 9.242, 21.712], [5.699, 7.708, 19.115], [1.152, 4.237, 14.145], [4.184, 6.278, 19.356], [9.468, 10.357, 21.999], [0.72, 9.244, 21.712], [2.467, 5.107, 21.998], [7.716, 3.994, 21.71], [4.143, 0.685, 14.203], [6.687, 0.639, 17.473], [5.605, 5.074, 16.178], [2.514, 5.199, 19.939], [6.502, 2.536, 19.404], [9.466, 1.225, 23.471], [0.715, 6.518, 21.514], [9.18, 2.552, 19.346], [7.629, 5.989, 17.82], [2.312, 2.472, 19.404], [5.296, 6.722, 14.164], [2.731, 1.595, 14.667], [4.052, 10.05, 18.04], [2.571, 9.261, 18.648], [0.846, 2.161, 17.388], [9.2, 1.984, 13.045], [9.529, 0.544, 17.428], [6.608, 8.057, 14.904], [9.548, 9.318, 14.031], [7.793, 9.095, 18.801], [7.744, 8.632, 16.294], [7.908, 5.758, 15.155], [8.457, 7.874, 13.895], [4.241, 5.625, 13.143], [5.809, 2.306, 16.168], [10.396, 1.383, 16.009], [0.226, 5.055, 9.8]]}, "structure_after_r2SCAN": {"cell_angstrom": [10.5, 10.5, 29.0], "elements": "O O O O Si O O Si O O O Si O O Si O O Si O O O O O O O O O O Si O Si O Si O O Si O Si O O O O Si O Si O O Si O O Si Si Si O O Si O O O O O Si Si O Si Si O Si Si Si O O O O O O O O O O Hf Hf Hf Hf Hf O Hf O O Hf Hf O O O O O O O O Hf O O O Hf Hf O Hf O O Hf Hf O Hf O O Hf O O O O O O Hf O O Hf Hf Hf O O Hf Hf Hf O Hf O O O O O O O O O O O O Al O Al O Pb O Al Al O O O O Al Pb Al O", "tags": "0100001010110000100011001011011001110111011010101010100011111110001101102121212122212111221212222211221212211112222121111221121121112222111112211111111111111111111", "positions_angstrom": [[1.927, 1.31, 7.866], [2.266, 7.28, 18.901], [3.949, 4.829, 6.095], [0.362, 1.265, 5.745], [1.901, 1.433, 6.233], [4.692, 8.739, 5.611], [8.168, 5.582, 12.342], [2.369, 4.428, 6.225], [2.432, 7.982, 15.527], [0.579, 6.617, 7.668], [10.166, 5.653, 14.169], [7.266, 6.212, 11.14], [9.398, 4.539, 7.446], [5.057, 4.369, 8.295], [8.849, 8.543, 6.29], [2.846, 0.21, 5.718], [10.194, 9.627, 12.395], [0.757, 1.27, 8.982], [10.086, 7.746, 5.569], [2.122, 8.178, 6.09], [6.028, 9.418, 14.096], [-0.227, 8.573, 15.273], [7.41, 8.107, 5.658], [7.438, 3.297, 8.671], [5.691, 2.569, 10.281], [5.612, 6.641, 6.904], [4.768, 7.988, 9.769], [6.28, 7.35, 11.723], [5.364, 5.053, 6.864], [0.077, 3.851, 12.207], [3.156, 2.927, 11.95], [6.166, 9.104, 7.729], [8.04, 3.655, 7.194], [2.068, 2.397, 13.076], [2.363, 4.018, 11.032], [9.01, 8.105, 9.451], [9.86, 1.13, 8.178], [10.291, 9.522, 10.789], [3.518, 1.59, 11.108], [0.566, 2.557, 9.909], [2.357, 2.89, 5.671], [8.734, 9.576, 10.166], [6.92, 4.903, 16.232], [6.804, 4.389, 6.383], [0.772, 3.909, 10.749], [1.598, 4.3, 7.68], [3.76, 6.475, 11.616], [5.981, 8.136, 6.421], [5.73, 0.714, 12.188], [1.528, 5.65, 5.47], [5.061, 1.196, 10.783], [9.491, 1.085, 6.59], [6.119, 3.839, 9.427], [8.904, 10.156, 6.139], [3.611, 9.394, 7.917], [0.962, 7.053, 6.151], [4.366, 3.741, 12.621], [0.022, 8.031, 10.125], [8.139, 6.856, 9.949], [0.818, 0.062, 10.084], [6.426, 5.01, 10.483], [4.945, 10.144, 13.186], [4.714, 7.714, 11.365], [8.875, 8.168, 7.864], [4.966, 9.235, 8.808], [0.256, 5.11, 8.184], [4.25, 9.055, 12.178], [8.681, 6.122, 13.795], [3.306, 9.262, 6.317], [1.284, 9.062, 15.719], [5.204, 0.083, 9.652], [8.444, 2.309, 6.37], [2.177, 6.11, 23.205], [9.046, 0.316, 14.524], [2.173, 0.861, 23.208], [3.357, 5.265, 17.326], [5.675, 8.55, 23.264], [0.646, 4.764, 17.508], [3.922, 0.9, 21.254], [5.098, 7.736, 16.129], [9.176, 4.739, 21.733], [3.925, 2.154, 22.838], [0.426, 7.402, 22.835], [7.485, 3.687, 18.836], [7.424, 7.403, 22.835], [7.419, 3.417, 16.764], [0.469, 5.921, 19.026], [9.321, -0.31, 19.664], [7.424, 0.903, 21.253], [0.426, 2.152, 22.836], [0.161, 1.126, 19.037], [2.176, 8.551, 23.267], [2.693, 5.321, 14.128], [0.427, 3.624, 21.447], [0.421, 0.902, 21.252], [2.176, 3.302, 23.265], [9.174, 6.107, 23.206], [7.422, 6.153, 21.251], [3.953, 2.206, 17.543], [5.704, 8.99, 17.559], [5.674, 6.11, 23.205], [9.176, 3.298, 23.259], [0.934, 9.192, 17.337], [2.178, 9.989, 21.738], [9.113, 8.805, 17.193], [5.675, 0.861, 23.208], [5.675, 4.739, 21.734], [5.589, -0.28, 19.628], [9.005, 5.038, 19.624], [7.463, 6.82, 19.238], [3.869, 0.942, 19.088], [7.425, 8.876, 21.448], [5.675, 9.99, 21.738], [9.176, 8.547, 23.259], [5.676, 3.301, 23.262], [7.46, 0.583, 19.033], [3.923, 6.151, 21.248], [2.083, -0.319, 19.62], [9.535, 7.302, 18.506], [2.258, 2.91, 15.486], [5.833, 4.936, 19.606], [3.925, 3.624, 21.448], [3.925, 7.401, 22.835], [10.132, 2.637, 14.7], [1.314, 0.16, 15.189], [7.426, 2.154, 22.836], [3.78, 6.309, 15.611], [2.113, 3.323, 17.523], [3.925, 8.874, 21.449], [5.429, 7.397, 18.908], [0.946, 4.087, 14.071], [3.936, 5.959, 19.118], [9.177, 9.989, 21.736], [0.429, 8.875, 21.449], [2.176, 4.739, 21.735], [7.425, 3.626, 21.446], [3.884, 0.491, 14.1], [6.409, 0.35, 17.233], [5.368, 4.795, 15.92], [2.234, 4.835, 19.645], [6.23, 2.227, 19.131], [9.176, 0.857, 23.208], [0.424, 6.15, 21.251], [8.903, 2.235, 19.135], [7.342, 5.7, 17.607], [2.043, 2.133, 19.207], [5.108, 6.532, 13.991], [2.46, 1.404, 14.516], [3.762, 9.747, 17.8], [2.304, 8.94, 18.417], [0.572, 1.928, 17.198], [8.95, 1.885, 12.915], [9.242, 0.307, 17.225], [6.369, 7.832, 14.739], [9.327, 9.19, 13.877], [7.521, 8.811, 18.602], [7.497, 8.35, 16.135], [7.68, 5.567, 14.967], [8.277, 7.728, 13.748], [4.089, 5.449, 12.95], [5.549, 2.043, 15.941], [10.1, 1.19, 15.83], [0.173, 5.071, 9.792]]}, "run_times": ["melt and quench of 2 cells with the learned potential PET-MAD, 64 runs (163 atoms): 2,264 to 5,360 s each on 4 vCPUs (AMD EPYC, Intel Xeon).", "r²SCAN relaxation, 128 runs (163 atoms): 98 to 851 s each on 16 vCPUs (AMD EPYC, Intel Xeon).", "HSE06 single point, 4 runs (163 atoms): 408 to 839 s each on 16 vCPUs (AMD EPYC, Intel Xeon)."]}